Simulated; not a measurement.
{"formula": "BaSrGaSi", "space_group": "Amm2", "property": "plasma frequency and Fermi velocity", "method": {"name": "r²SCAN", "program": "The DFT code and BoltzTraP2 26.3.1", "known_error": "In our tests on 28 metals, its plasma frequencies missed the measured ones by 13% in the median and were mostly too high, most of all in the magnets Fe and FeSn, at 1.7 and 2.6 times the measured."}, "notes": ["BoltzTraP2 interpolated the bands from 696 irreducible k-points. The sums over the Fermi surface are at 300 K, without spin–orbit coupling. The plasma frequency is Drude's, unscreened. All electrons are taken to have one mean free path λ, which isn't calculated. Correlations that make electrons heavier are left out."], "structure": {"cell": {"a": 4.268, "b": 4.823, "c": 12.428}, "sites": [["Ba", "2a", 0, 0, 0], ["Sr", "2b", 0.5, 0, 0.2768], ["Ga", "2a", 0, 0, 0.7055], ["Si", "2b", 0.5, 0, 0.5888]], "relaxed_in": "r²SCAN", "starting_structure": "a calculated one from the Alexandria database"}, "values": {"plasma_frequency_eV": 2.01, "rms_fermi_velocity_1e5_m_per_s": 3.36, "resistivity_times_mean_free_path_1e-16_ohm_m2": 41.9, "lowest_plasma_frequency_eV": 0.77, "highest_plasma_frequency_eV": 2.75, "resistivity_times_mean_free_path_along_best_axis_1e-16_ohm_m2": 22.0, "resistivity_times_mean_free_path_along_worst_axis_1e-16_ohm_m2": 237}, "ground_state": {"method": "r²SCAN", "program": "dft", "energy_above_hull_meV_per_atom": 33, "magnetic_order": "none"}, "notes_on_the_results": {"notes": ["The plasma frequency is 2.75 eV along b, 1.97 along a and 0.77 along c, with a root mean square of 2.01. On their own k-mesh, these sums have 0.44 states per eV and atom at the Fermi level.", "The resistivity times λ is 22.0 × 10⁻¹⁶ Ω m² along b, 45.5 along a and 237 along c, with a harmonic mean of 41.9."]}, "run_times": {"this_property": ["r²SCAN single point with band energies, 4 runs (4 atoms, 336 k-points): from 12 s (bands at 110 k-points) to 26 s (bands at 320 k-points) on 4 vCPUs (AMD EPYC), summing to 72 s.", "r²SCAN single point with band energies (4 atoms, 336 k-points, bands at 696 k-points): 10 s on 16 vCPUs (AMD EPYC).", "BoltzTraP2, band interpolation and Boltzmann transport, 3 runs (4 atoms, 3 bands): from 3 s (110 irreducible k-points) to 4 s (696 irreducible k-points) on 4 vCPUs (Intel Xeon), summing to 10 s.", "Together these used 8.1 vCPU-minutes."]}}